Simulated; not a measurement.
{"material": "amorphous Ge₃₂Te₄₀Se₂₈", "nominal_atomic_percent": {"Ge": 32.0, "Se": 28.0, "Te": 40.0}, "how_its_cells_were_made": "A learned potential (a NEP) cooled 6 melts of about 100 atoms (starting temperature 1200 K) at 0.7 K/ps, under 0.3 GPa, and another, PET-MAD, annealed them. VASP, in r²SCAN+rVV10 without spin, then relaxed each glass's atoms and volume at 0 K. The melts were cooled under a load, which was chosen to bring six trial glasses near their measured densities. So fast a quench leaves more disorder than a real glass has, and the composition may really crystallise or unmix.", "cell": "Number 2 of 6. One cell's values scatter about the glass's.", "atoms_in_the_cell": {"Ge": 32, "Se": 28, "Te": 40}, "structure": {"method": "A learned potential's quench, last relaxed in r²SCAN+rVV10 by our DFT code.", "cubic_cell_side_angstrom": 14.844, "positions_angstrom": {"Ge": [[8.66, 13.39, 14.6], [0.55, 4.25, 7.1], [4.9, 8.2, 8.21], [6.66, 5.82, 4.8], [13.18, 9.0, 6.57], [11.35, 9.85, 9.53], [14.6, 3.13, 2.74], [4.09, 3.72, 6.04], [12.34, 1.54, 9.17], [2.39, 14.43, 12.68], [12.51, 8.45, 12.11], [7.32, 12.66, 3.79], [2.22, 6.68, 10.24], [13.18, 13.68, 0.8], [6.24, 1.56, 3.6], [7.91, 3.15, 6.67], [1.82, 6.62, 4.22], [0.36, 9.6, 2.33], [9.05, 5.46, 1.07], [4.51, 2.4, 13.58], [4.31, 7.99, 12.06], [7.19, 10.09, 6.88], [7.19, 1.49, 1.24], [4.86, 0.64, 10.36], [4.17, 12.02, 10.76], [14.54, 6.93, 7.14], [12.28, 11.75, 4.75], [13.56, 5.06, 10.54], [14.01, 0.63, 5.61], [12.39, 12.9, 7.97], [1.08, 2.53, 14.81], [5.14, 13.1, 7.58]], "Se": [[5.52, 0.58, 8.06], [13.56, 9.8, 10.44], [2.44, 12.05, 12.38], [13.94, 3.74, 0.49], [2.51, 0.71, 10.62], [13.12, 1.38, 3.36], [1.96, 7.86, 12.32], [1.92, 2.28, 2.16], [2.57, 3.79, 13.44], [14.0, 11.23, 7.32], [10.92, 8.93, 7.37], [5.75, 2.52, 11.52], [5.28, 7.71, 14.2], [7.12, 12.02, 8.34], [3.16, 12.35, 8.65], [3.95, 0.24, 14.36], [5.84, 3.9, 7.66], [10.48, 12.06, 9.15], [1.43, 8.93, 4.49], [8.8, 4.66, 5.08], [4.57, 6.16, 10.51], [9.83, 11.67, 13.44], [5.03, 9.69, 6.09], [5.8, 3.36, 0.45], [5.87, 13.58, 11.37], [10.29, 8.51, 11.19], [13.55, 6.35, 12.56], [5.13, 3.77, 3.9]], "Te": [[0.78, 13.51, 2.17], [11.51, 11.87, 2.1], [12.91, 2.87, 6.97], [1.18, 4.29, 10.07], [4.62, 12.48, 5.06], [7.84, 0.79, 5.53], [10.66, 2.17, 14.51], [8.68, 0.82, 13.24], [2.08, 11.33, 1.08], [1.49, 8.44, 8.53], [9.65, 13.95, 2.16], [6.91, 10.75, 2.0], [13.92, 14.32, 9.51], [11.82, 12.87, 12.45], [7.65, 7.88, 8.1], [0.77, 7.38, 0.91], [3.2, 6.12, 6.41], [2.11, 2.1, 6.4], [14.05, 11.72, 13.86], [14.37, 5.23, 4.39], [11.53, 14.33, 5.97], [12.31, 2.95, 11.34], [8.93, 10.84, 5.08], [9.35, 2.99, 2.07], [9.14, 3.36, 8.98], [5.6, 9.83, 10.64], [6.25, 12.39, 14.78], [3.03, 6.23, 2.0], [0.1, 12.41, 4.63], [9.95, 8.29, 3.43], [12.71, 9.3, 14.61], [9.82, 0.75, 9.26], [7.7, 7.95, 13.39], [4.1, 0.05, 3.73], [12.4, 6.28, 8.67], [0.08, 0.43, 13.5], [11.38, 6.52, 1.57], [7.18, 6.82, 2.3], [8.63, 5.39, 13.32], [12.68, 8.97, 3.97]]}}, "density": {"method": "The volume that VASP's r²SCAN+rVV10 gave after the learned potential's quench.", "known_error": "It was about 4% under the measured density in 32 chalcogenide glasses and films.", "g_per_cm3": 4.89}, "thermal_conductivity": {"method": "Calculated by the harmonic theory of Allen and Feldman, in r²SCAN+rVV10 without spin, by our plane-wave PAW DFT code. That relaxed the cell's atoms again at its volume, to 0.003 eV/Å, and found its force constants by perturbation theory, at 300 eV and Γ. They were interpolated to 4×4×4 wavevectors, with the long-ranged forces of the Born charges. A mode's diffusivity sums its couplings to the others by the heat flux, and we gave that sum's delta function a Gaussian's standard deviation of 0.33 meV, which is four spacings of the lower half of the modes. The modes have Bose–Einstein statistics, and the structure is frozen at every temperature. Anharmonicity, the long free paths of sound waves, any electrons' heat and a film's interfaces are left out.", "known_error": "It usually reads low, and it failed its check on changes. For about 35 chalcogenide glasses and films at room temperature, it gave a median of about 0.75 of the measured value, and 0.6 to 1.15 for eight in ten. Most bulk selenides read about 0.7, as did Ge₂Sb₂Te₅, the best-measured film, while one laboratory's films and two Te-rich glasses mostly read high. It followed the changes among bulk Ge–Ga–Se glasses, but among like tellurides it did worse than assuming none. Other temperatures are unchecked, and many such glasses soften or crystallise below 600 K.", "at_300_k_w_per_m_k": 0.129, "along_x_y_and_z_at_300_k_w_per_m_k": [0.107, 0.135, 0.145], "by_temperature_w_per_m_k": {"100 K": 0.12, "150 K": 0.125, "200 K": 0.127, "250 K": 0.128, "300 K": 0.129, "400 K": 0.13, "500 K": 0.13, "600 K": 0.13}}, "dielectric_response": {"method": "Perturbation theory in r²SCAN+rVV10 by our DFT code, on one shifted k-point, with the ions' part from the harmonic modes at Γ. One soft mode can dominate that part in a cell.", "known_error": "These weren't checked against measurements, and defect levels in a quenched cell's gap can inflate them. In 99 chalcogenide cells the electronic constant was a median 6% above that of a method in VASP, and the static one 9%. In this cell, the program warned that the k-points may be too few for this response.", "electronic_dielectric_constant": 11.3, "static_dielectric_constant": 18.1, "mean_born_charges_e": {"Ge": 2.28, "Se": -1.55, "Te": -0.74}}, "run_times": ["r²SCAN+rVV10 relaxation, perturbation theory with a field and Allen–Feldman sums in our DFT code (100 atoms): 2,933 s on 16 vCPUs (AMD EPYC)."]}